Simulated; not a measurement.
{"formula": "GaCl3", "space_group": "C2/m", "property": "relaxed structure and ground state", "method": {"name": "r²SCAN", "program": "VASP 6.6.1", "in_general": "The crystal is relaxed with density functional theory in VASP, a plane-wave PAW code, using r²SCAN, a meta-GGA functional, with spin. DFT starts from a learned potential's guess (PET-MAD or PET-OMat) where that lies near the starting structure, and from the starting structure too where the guess goes far. A few collinear magnetic orders are tried wherever a moment survives, and the relaxation keeps the starting symmetry unless such an order lowers it. All this is at 0 K, for perfectly ordered crystals, without zero-point energy, spin–orbit coupling, a Hubbard U or long-range dispersion forces. VASP gives the energies, forces and stresses, and our own optimiser moves the atoms and the cell, with the stress corrected for the finite cutoff."}, "structure": {"cell": {"a": 12.374, "b": 6.953, "c": 7.181, "beta": 126.42}, "sites": [["Ga", "4i", 0.1569, 0, 0.2262], ["Cl", "4g", 0, 0.2352, 0], ["Cl", "4i", 0.1961, 0, 0.5574], ["Cl", "4i", 0.3122, 0, 0.1855]], "relaxed_in": "r²SCAN", "starting_structure": "a measured one from the Crystallography Open Database", "before_relaxation": {"space_group": "C2/m", "cell": {"a": 11.948, "b": 6.855, "c": 7.05, "beta": 125.69}, "sites": [["Ga", "4i", 0.1587, 0, 0.23], ["Cl", "4g", 0, 0.2369, 0], ["Cl", "4i", 0.1924, 0, 0.5591], ["Cl", "4i", 0.3213, 0, 0.1953]]}}, "values": {"volume_Å3_per_atom": 31.07, "density_g_per_cm3": 2.35, "formation_energy_eV_per_atom": -1.305, "cohesive_energy_eV_per_atom": 2.97, "band_gap_eV": 4.8, "least_direct_gap_eV": 4.82, "magnetic_order": "none"}, "measured": ["Measured at an unlisted temperature: a = 11.948 Å, b = 6.855 Å, c = 7.050 Å and β = 125.69° (Zeitschrift für Kristallographie 219, 88, 2004; COD 8103997). The relaxed volume is 6.0% larger. In the measured cell, the relaxed fractional coordinates put every atom within 0.09 Å of its measured place."], "notes_on_the_results": {"notes": ["Relaxed GaCl₃: space group C2/m, 8 atoms in the primitive cell, 31.07 Å³ per atom, 2.35 g/cm³", "Neighbours: Ga has 4 Cl (1 at 2.11, 1 at 2.13 and 2 at 2.31 Å) [GaCl₄ tetrahedron, angles 90 to 122°]. Cl1 has 2 Ga at 2.31 Å (90° apart). Cl2 has 1 Ga at 2.13 Å. Cl3 has 1 Ga at 2.11 Å. The shortest Ga–Ga distance is 3.26 Å.", "The strongest bonds, judged by their lengths, form separate Ga₂Cl₆ groups, and the shortest contact between those is Cl–Cl at 3.67 Å.", "Formation energy: −1.305 eV per atom, from α-Ga (space group Cmce) and Cl₂ molecules.", "Cohesive energy: 2.97 eV per atom, from free atoms. The elements' own are Ga 2.84, Cl 1.28. These all leave out spin–orbit coupling, which usually lowers a free atom's energy more than a bound one's, and so would probably lower the crystal's cohesive energy by up to about 0.05 eV per atom.", "Magnetism: no moments survive from a start with parallel spins.", "Band gap (r²SCAN): 4.80 eV, indirect, from a point near k = (0.01, 0, 0.23) to Γ. At their nearest, the two edges' k-points lie 0.25 Å⁻¹ apart. The least direct gap is 4.82 eV, at Γ. Here k is in the reciprocal axes of the conventional cell."]}, "run_times": {"this_calculation": ["VASP, r²SCAN single point (8 atoms, 3×3×3 k-mesh, spin-polarised, light settings): 3.3 min on 4 vCPUs (AMD EPYC).", "The learned potential PET-OMat, finite-difference Hessian to precondition DFT's relaxation, 2 runs (8 atoms): 9 to 12 s each on 4 vCPUs (AMD EPYC).", "VASP, r²SCAN relaxation, 2 runs (8 atoms, 3 steps): 2.8 min (3×3×3 k-mesh) and 7.8 min (72 k-points) on 16 vCPUs (AMD EPYC).", "VASP, r²SCAN single point with band energies (8 atoms, 48 k-points, bands at 96 k-points): 2.9 min on 16 vCPUs (AMD EPYC).", "Together these used 3.8 vCPU-hours."]}}